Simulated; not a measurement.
{"material": "amorphous SiO₂/largely crystalline HfO₂ with an oxide layer of 50% Ce and 50% Gd, at 10.9×10¹⁴ cations/cm²", "family": "thinner and thicker dipole layers between amorphous silica and largely crystalline hafnia", "design": {"dopant": "Ce", "codopant": "Gd", "share": 50, "cations": 12}, "added_cations_1e14_per_cm2": {"Ce": 5.44, "Gd": 5.44}, "method": "Learned potentials made this structure. NEP89 quenched the two films, and PET-MAD relaxed them, and then, with every mass set to 25 u, melted the middle of the stack at 5000 K, held it at 3200 K for 4.5 ps, cooled it to 1400 K in 9 ps and then to 100 K, and relaxed it. r²SCAN in VASP at 420 eV (PAW, Γ point, dipole correction) then relaxed it for up to 12 steps, towards 0.12 eV/Å. Atoms tagged 0 stayed where the potentials put them, and those tagged 2 moved as one body. A threshold shift is the vacuum step of a blank, which is the same stack with a layer of HfO₂, less this stack's. The learned potential is poor for open 4f shells, so it melted Y in place of Gd, and only the DFT relaxation tells the two apart. There Gd is trivalent, with its 4f electrons held in the core, so their levels are left out of the gap. Our DFT code has no PAW file of Eu, Gd or Yb with 4f in the core, so VASP calculated these cells. The undoped ones are our DFT code's. The blank's layer has as many cations as this one. What HSE06 adds to the blank is taken from a blank with eight. No cell was tested for whether bonds still join the silica to the hafnia.", "check_against_measurements": "At this dose the method failed its check. With La, Al and Y, mean shifts from the blank were 0.37 V off, where predicting no shift gives 0.29, though the three came out in the measured order. From the stack with no layer, which wasn't the check's zero, they were 0.20 V off. The measured values were interpolated or scaled from other doses, and the other elements and quantities are unchecked at this one. No measured shift was compared for Ce. Measured with Gd alone, in other stacks: about −0.35 V from a cap of unknown dose, though +0.11 V without the gate's silicon overlayer (Caraveo-Frescas et al., Applied Physics Letters, 2012).", "limits": "There is no silicon channel, gate metal or fixed charge, and the layer was put at the interface by hand. The potentials have no explicit long-range electrostatics. PET-MAD's energies favour large dipoles more than r²SCAN's do, so it probably exaggerates differences between layers. The slab's free faces can set its gap. The melt's height is fixed by an assumed volume for each oxide, which the added thickness mostly repeats.", "note": "This is one small glass. Its step scatters from glass to glass by 0.6 to 1.2 V, depending on the layer, so only the mean of many is a prediction. A state's shares are of its weight inside VASP's PAW spheres, and another division would give other shares.", "zero_of_the_shifts": "The blank only adds HfO₂ to HfO₂, which should shift nothing, yet its vacuum step lies 0.41 ± 0.05 V from that of the stack with no layer, for an unknown cause. So the zero of these shifts is unsure by about that much, and those from the blank were mostly more negative than the measured ones.", "threshold_shift_of_all_cells_V": {"mean": -0.702, "standard_error": 0.07, "cells": 125, "mean_from_the_stack_with_no_layer": -0.285}, "r2SCAN": {"vacuum_step_hafnia_less_silica_eV": -0.551, "slab_gap_eV": 1.456, "highest_filled_state_shares": {"O": 0.95, "Si": 0.0, "Hf": 0.05, "Gd": 0.0, "Ce": 0.0}, "lowest_empty_state_shares": {"O": 0.01, "Si": 0.0, "Hf": 0.0, "Gd": 0.0, "Ce": 0.99}, "threshold_shift_V": -1.197, "largest_force_left_eV_per_angstrom": 0.195, "dopants": {"Ce": {"effective_coordination_number": 5.55, "oxygen_bond_angstrom": 2.274, "share_of_its_oxygens_on_Si": 0.38, "share_of_its_oxygens_on_Hf": 0.62}, "Gd": {"effective_coordination_number": 6.13, "oxygen_bond_angstrom": 2.325, "share_of_its_oxygens_on_Si": 0.48, "share_of_its_oxygens_on_Hf": 0.61}}, "Si_O_Si_bridges": 38, "oxygens_on_one_Si": 20, "O_O_bonds": 0}, "structure_from_the_learned_potentials": {"cell_angstrom": [10.5, 10.5, 31.0], "elements": "O Si O O O Si Si Si Si O O Si O O O O Si O O O O O O Si O Si O O O O O Si O O O O Si O O Si O O Si O Si Si O O O Si Si Si Si O Si Si O Si O O O Si Si O O O O O O O O O O Hf O O O Hf Hf Hf O O O Hf O O O O Hf Hf Hf Hf O Hf Hf O O O O O Hf Hf O O O Hf Hf Hf O O O O O O O Hf O O O O O O O Hf O O Hf Hf Hf O O Hf O O O O Hf O O O O O O Hf Gd O Gd O Ce O O O O Gd Gd Ce O Ce O O O O O O O O Ce Ce O O Gd O O O O Ce Gd", "tags": "100111011111110000011000110101110111101010111000010100011101000001110001222211122121211111112122112221212221222211121112211212122111221122112212111111111111111111111111111111111", "positions_angstrom": [[5.852, 1.919, 11.924], [4.524, 10.298, 5.956], [1.972, 4.996, 6.502], [3.314, 10.388, 10.009], [2.34, 3.253, 10.792], [3.504, 7.0, 11.829], [3.104, 3.962, 7.072], [9.483, 7.038, 12.219], [9.234, 2.94, 15.517], [5.153, 7.203, 11.547], [7.399, 6.725, 15.578], [4.407, 4.254, 16.462], [2.892, 5.995, 10.685], [7.338, 3.968, 10.803], [4.598, 0.019, 7.594], [3.506, 0.895, 5.293], [0.924, 6.164, 6.967], [7.426, 4.479, 6.349], [9.435, 8.549, 8.666], [2.134, 2.831, 13.489], [7.268, 8.7, 11.174], [1.912, 10.171, 6.897], [0.801, 6.593, 8.536], [9.848, 1.529, 6.3], [5.189, 8.123, 14.816], [0.904, 7.727, 16.242], [3.828, 8.836, 5.732], [9.658, 1.456, 16.112], [4.62, 3.964, 6.405], [4.742, 4.185, 10.851], [6.917, 6.453, 9.704], [0.104, 7.74, 9.48], [3.237, 8.404, 8.25], [3.526, 6.224, 13.23], [8.288, 0.4, 12.54], [0.012, 2.87, 11.916], [2.145, 9.794, 10.993], [7.57, 10.186, 7.549], [6.357, 4.18, 13.076], [2.565, 8.672, 6.776], [10.487, 6.044, 13.034], [9.697, 3.078, 6.707], [5.94, 3.496, 11.687], [8.372, 3.978, 16.421], [6.206, 7.763, 10.412], [2.15, 1.126, 6.176], [9.974, 0.565, 7.613], [9.91, 5.659, 6.583], [6.497, 2.114, 6.936], [3.269, 4.452, 10.2], [7.138, 0.727, 6.366], [8.465, 9.758, 11.446], [8.919, 4.444, 7.055], [8.658, 4.427, 8.673], [4.135, 9.626, 8.879], [7.269, 4.87, 9.438], [5.422, 8.795, 9.449], [1.55, 2.402, 12.019], [6.092, 4.233, 8.551], [1.029, 8.949, 10.118], [2.488, 2.455, 7.071], [8.942, 10.105, 8.431], [6.124, 3.7, 7.008], [1.508, 7.546, 6.293], [8.492, 1.073, 5.521], [9.544, 8.725, 12.317], [8.796, 0.007, 10.02], [9.883, 6.86, 10.633], [3.309, 4.565, 8.537], [6.03, 0.002, 5.42], [0.724, 1.404, 5.443], [1.644, 0.668, 11.743], [3.584, 2.837, 23.889], [5.334, 3.954, 24.171], [0.087, 5.364, 23.689], [5.327, 5.325, 25.64], [1.852, 6.81, 21.67], [6.995, 10.3, 21.566], [7.115, 5.377, 21.603], [7.087, 1.371, 25.28], [7.085, 0.114, 23.698], [8.38, 1.013, 20.606], [1.833, 0.074, 25.652], [6.98, 5.42, 17.088], [7.081, 8.088, 23.881], [5.275, 9.269, 22.116], [1.826, 9.74, 21.859], [6.957, 8.973, 20.06], [5.264, 7.953, 19.537], [3.789, 0.106, 21.51], [0.143, 5.714, 21.489], [1.82, 3.048, 20.043], [3.572, 5.365, 23.689], [9.026, 2.92, 20.514], [8.838, 3.952, 24.174], [8.831, 5.327, 25.641], [0.052, 4.291, 20.026], [6.178, 7.181, 17.923], [8.839, 0.075, 25.65], [5.334, 0.075, 25.654], [5.332, 9.205, 24.181], [3.552, 5.59, 21.448], [3.581, 0.113, 23.697], [0.336, 1.872, 20.993], [0.086, 2.838, 23.891], [3.578, 6.616, 25.274], [1.835, 3.955, 24.177], [10.441, 10.488, 21.471], [0.086, 0.115, 23.693], [0.08, 8.089, 23.884], [5.338, 2.518, 25.7], [1.827, 7.768, 25.704], [8.936, 4.176, 22.129], [9.129, 2.66, 18.546], [8.046, 6.364, 12.543], [3.586, 1.368, 25.28], [5.622, 6.598, 21.01], [8.725, 6.588, 21.251], [3.866, 9.437, 19.853], [1.837, 2.517, 25.708], [5.332, 7.765, 25.702], [6.017, 1.381, 18.65], [0.19, 3.699, 15.39], [7.079, 6.618, 25.27], [3.526, 6.841, 19.683], [7.077, 5.364, 23.685], [5.04, 0.998, 16.972], [8.832, 9.206, 24.177], [0.086, 1.366, 25.281], [0.499, 6.184, 16.383], [5.254, 4.264, 22.044], [6.76, 8.532, 16.181], [7.088, 2.838, 23.887], [8.828, 7.767, 25.701], [1.471, 2.989, 18.057], [3.433, 4.262, 19.981], [1.83, 9.206, 24.177], [3.58, 8.088, 23.89], [10.411, 9.476, 19.765], [3.187, 1.64, 20.375], [1.831, 5.326, 25.651], [8.836, 2.518, 25.707], [8.829, 9.443, 22.124], [0.08, 6.619, 25.274], [8.81, 7.823, 19.314], [2.839, 8.537, 11.868], [8.943, 4.143, 12.526], [1.832, 8.37, 17.404], [1.948, 2.155, 15.87], [5.46, 5.062, 15.541], [4.253, 2.671, 16.1], [8.102, 9.307, 17.618], [10.12, 8.632, 15.844], [10.284, 4.67, 17.772], [5.224, 2.944, 20.054], [8.188, 0.869, 17.982], [8.516, 2.676, 14.097], [6.587, 1.177, 13.899], [1.372, 0.191, 14.729], [3.0, 0.548, 16.806], [7.711, 9.726, 14.816], [4.786, 0.404, 14.708], [1.912, 7.686, 14.922], [2.888, 4.696, 16.142], [5.133, 9.469, 17.066], [5.303, 4.308, 17.86], [1.864, 8.204, 19.687], [3.434, 9.258, 15.374], [6.847, 1.368, 16.145], [1.824, 4.241, 21.97], [1.698, 5.443, 14.448], [8.514, 5.894, 18.286], [7.227, 3.918, 20.228], [5.553, 1.228, 21.46], [0.309, 6.76, 19.564], [9.852, 10.18, 14.458], [5.986, 6.269, 13.787]]}, "structure_after_r2SCAN": {"cell_angstrom": [10.5, 10.5, 31.0], "elements": "O Si O O O Si Si Si Si O O Si O O O O Si O O O O O O Si O Si O O O O O Si O O O O Si O O Si O O Si O Si Si O O O Si Si Si Si O Si Si O Si O O O Si Si O O O O O O O O O O Hf O O O Hf Hf Hf O O O Hf O O O O Hf Hf Hf Hf O Hf Hf O O O O O Hf Hf O O O Hf Hf Hf O O O O O O O Hf O O O O O O O Hf O O Hf Hf Hf O O Hf O O O O Hf O O O O O O Hf Gd O Gd O Ce O O O O Gd Gd Ce O Ce O O O O O O O O Ce Ce O O Gd O O O O Ce Gd", "tags": "100111011111110000011000110101110111101010111000010100011101000001110001222211122121211111112122112221212221222211121112211212122111221122112212111111111111111111111111111111111", "positions_angstrom": [[5.734, 1.956, 11.838], [4.524, 10.298, 5.956], [1.972, 4.996, 6.502], [3.311, 10.418, 9.982], [2.326, 3.296, 10.768], [3.476, 7.056, 11.764], [3.104, 3.962, 7.072], [9.41, 7.088, 12.186], [9.109, 3.016, 15.478], [5.119, 7.235, 11.473], [7.279, 6.878, 15.474], [4.296, 4.422, 16.434], [2.83, 6.047, 10.643], [7.303, 3.997, 10.792], [4.598, 0.019, 7.594], [3.506, 0.895, 5.293], [0.924, 6.164, 6.967], [7.426, 4.479, 6.349], [9.435, 8.549, 8.666], [2.113, 2.944, 13.457], [7.233, 8.748, 11.136], [1.912, 10.171, 6.897], [0.801, 6.593, 8.536], [9.848, 1.529, 6.3], [5.033, 8.245, 14.784], [0.763, 7.865, 15.954], [3.828, 8.836, 5.732], [9.548, 1.563, 16.126], [4.62, 3.964, 6.405], [4.716, 4.296, 10.858], [6.924, 6.477, 9.664], [0.111, 7.753, 9.471], [3.237, 8.404, 8.25], [3.507, 6.281, 13.164], [8.218, 0.478, 12.476], [-0.004, 2.884, 11.886], [2.13, 9.842, 10.961], [7.57, 10.186, 7.549], [6.336, 4.143, 13.077], [2.565, 8.672, 6.776], [10.383, 6.06, 12.994], [9.697, 3.078, 6.707], [5.894, 3.537, 11.654], [8.217, 4.132, 16.241], [6.205, 7.778, 10.37], [2.15, 1.126, 6.176], [9.974, 0.565, 7.613], [9.91, 5.659, 6.583], [6.497, 2.114, 6.936], [3.242, 4.504, 10.186], [7.138, 0.727, 6.366], [8.423, 9.804, 11.423], [8.919, 4.444, 7.055], [8.658, 4.427, 8.673], [4.135, 9.626, 8.879], [7.267, 4.891, 9.423], [5.43, 8.798, 9.396], [1.543, 2.452, 12.0], [6.092, 4.233, 8.551], [1.02, 8.987, 10.09], [2.488, 2.455, 7.071], [8.942, 10.105, 8.431], [6.124, 3.7, 7.008], [1.508, 7.546, 6.293], [8.492, 1.073, 5.521], [9.485, 8.777, 12.3], [8.791, 0.03, 10.002], [9.876, 6.895, 10.625], [3.309, 4.565, 8.537], [6.03, 0.002, 5.42], [0.724, 1.404, 5.443], [1.65, 0.722, 11.715], [3.427, 3.218, 23.663], [5.177, 4.334, 23.945], [-0.07, 5.744, 23.463], [5.17, 5.705, 25.414], [1.732, 7.152, 21.435], [6.83, 10.634, 21.372], [6.966, 5.738, 21.388], [6.93, 1.751, 25.054], [6.928, 0.494, 23.472], [8.227, 1.382, 20.487], [1.676, 0.455, 25.426], [6.886, 5.59, 17.0], [6.924, 8.468, 23.655], [5.128, 9.599, 21.895], [1.658, 10.078, 21.635], [6.806, 9.423, 19.769], [5.123, 8.371, 19.241], [3.639, 0.438, 21.325], [0.019, 6.053, 21.297], [1.672, 3.384, 19.956], [3.415, 5.745, 23.463], [8.878, 3.274, 20.329], [8.681, 4.333, 23.947], [8.674, 5.708, 25.414], [-0.086, 4.609, 19.843], [6.177, 7.379, 17.813], [8.682, 0.455, 25.424], [5.178, 0.456, 25.427], [5.175, 9.586, 23.954], [3.447, 5.987, 21.205], [3.424, 0.494, 23.47], [0.174, 2.213, 20.827], [-0.07, 3.218, 23.665], [3.421, 6.996, 25.048], [1.678, 4.335, 23.951], [10.275, 10.829, 21.274], [-0.071, 0.496, 23.466], [-0.077, 8.47, 23.658], [5.181, 2.898, 25.474], [1.67, 8.148, 25.478], [8.782, 4.525, 21.922], [8.967, 2.898, 18.388], [7.959, 6.427, 12.463], [3.428, 1.749, 25.054], [5.547, 6.977, 20.717], [8.6, 6.915, 21.073], [3.689, 9.815, 19.646], [1.68, 2.898, 25.481], [5.175, 8.146, 25.476], [5.911, 1.611, 18.542], [0.065, 3.769, 15.296], [6.922, 6.998, 25.043], [3.426, 7.242, 19.455], [6.92, 5.744, 23.459], [4.929, 1.114, 16.914], [8.675, 9.586, 23.95], [-0.071, 1.747, 25.054], [0.419, 6.32, 16.119], [5.104, 4.665, 21.822], [6.622, 8.664, 16.071], [6.931, 3.219, 23.66], [8.671, 8.148, 25.475], [1.345, 3.156, 17.955], [3.246, 4.64, 19.786], [1.673, 9.586, 23.951], [3.423, 8.469, 23.664], [10.226, 9.844, 19.544], [3.026, 2.001, 20.269], [1.674, 5.706, 25.425], [8.678, 2.899, 25.481], [8.666, 9.779, 21.905], [-0.077, 7.0, 25.048], [8.651, 8.076, 19.117], [2.83, 8.583, 11.814], [8.914, 4.168, 12.523], [1.686, 8.552, 17.106], [1.804, 2.24, 15.901], [5.372, 5.131, 15.459], [4.115, 2.815, 16.204], [8.025, 9.522, 17.356], [9.932, 8.704, 15.585], [10.197, 4.884, 17.575], [5.07, 3.282, 19.881], [8.059, 1.025, 17.985], [8.469, 2.602, 14.049], [6.442, 1.292, 13.848], [1.223, 0.362, 14.735], [2.903, 0.633, 16.805], [7.479, 9.867, 14.65], [4.637, 0.527, 14.736], [1.777, 7.852, 14.646], [2.794, 4.894, 16.112], [5.057, 9.565, 17.142], [5.203, 4.571, 17.809], [1.71, 8.567, 19.487], [3.26, 9.372, 15.338], [6.735, 1.475, 16.075], [1.662, 4.598, 21.777], [1.669, 5.474, 14.301], [8.443, 6.088, 18.109], [7.1, 4.28, 20.018], [5.397, 1.54, 21.276], [0.18, 7.092, 19.385], [9.663, 10.396, 14.399], [5.909, 6.335, 13.712]]}, "run_times": ["melt and quench of 2 cells with the learned potential PET-MAD, 64 runs (177 atoms): 2,506 to 5,642 s each on 4 vCPUs (AMD EPYC, Intel Xeon).", "r²SCAN relaxation in VASP, 128 runs (177 atoms): 2,319 to 20,330 s each on 16 vCPUs (AMD EPYC, Intel Xeon).", "HSE06 single point in VASP, 4 runs (177 atoms): 1,984 to 5,320 s each on 16 vCPUs (AMD EPYC)."]}